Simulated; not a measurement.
{"material": "amorphous Ta₈₄Sc₁₀Mg₆ oxide", "family": "amorphous high-κ oxides", "design": {"base": "Ta", "second": "Sc", "second_percent": 10, "third": "Mg", "third_percent": 6, "fourth": null, "fourth_percent": 0, "nitrogen": 0}, "nominal_atomic_percent": {"Mg": 1.81, "O": 69.79, "Sc": 3.02, "Ta": 25.38}, "method": "The learned potential PET-MAD-S 1.6 cooled 6 melts of about 99 atoms (starting temperature 4100 to 4400 K) at 89 to 98 K/ps, with its pressure corrected to DFT's, to 45% of their starting temperature, and then to 300 K in a few ps. r²SCAN+rVV10 then relaxed each glass's atoms and volume at 0 K. Springs kept the hot anions from pairing. So fast a quench leaves more disorder than a real glass has, and the composition may really crystallise or unmix. VASP then calculated the cells in r²SCAN+rVV10 at one k-point, without spin. A cell counts as relaxed if no force is over 0.15 eV/Å. A learned potential proposes how the ions follow a strain or a field, and directions in which it slides are pinned. That can leave one cell's modulus a fifth too high. The moduli are Voigt's averages, an upper bound. Neighbours are counted within 1.32 times the cation's usual distance to its three nearest anions, and their means are over the cations. The mean bond length averages each kind of bond's median. The formation energy is from the elements' crystals and molecules, whose runs had their own cutoff and k-meshes, with no correction. The electrons' responses are plain r²SCAN's. The spectrum is of independent electrons on a finer mesh, with the empty bands raised by HSE06's shift. Tauc's line is fitted where α is 30,000 to 200,000 per cm, and no gap is given where it ends well below the cells' lowest transitions. The index is at 633 nm, from ε∞ in a finite field, with that spectrum's dispersion.", "check_against_measurements": {"summary": "Against measurements on dense films and bulk glasses of oxides and oxynitrides, this method's mean error, and its root-mean-square error in a change, were: density 1% low and 5% (45 cases); Young's modulus 18% low and 21% (29 cases); index 1% high and 3% (34 cases); dielectric constant κ 3% low and 37% (76 cases); Tauc gap 13% low and 23% (31 cases, and 1 with no value). Over amorphous materials of all sorts, they were 1% high and 2% for 50 bond lengths, and 1% high and 13% for 53 coordination numbers. No formation energy or thermal conductivity was compared.", "properties": {"density": {"bar": "met", "least_change_taken_as_resolved": "12%"}, "Young's modulus": {"bar": "missed, with an error in a change of 21% (23% among films), against a bar of 11% and 64% for predicting no change", "least_change_taken_as_resolved": "26%"}, "refractive index": {"bar": "missed, with an error in a change of 4.1% among films, against a bar of 3.5% and 19% for predicting no change", "least_change_taken_as_resolved": "7%"}, "dielectric constant κ": {"bar": "missed, with an error in a change of 37% (45% among films), against a bar of 15% and 90% for predicting no change", "least_change_taken_as_resolved": "57%"}, "Tauc gap": {"bar": "missed, with an error in a change of 23%, against a bar of 9% and 39% for predicting no change", "least_change_taken_as_resolved": "26%"}, "mean bond length": {"bar": "missed, with an error in a change of 2.7% among films, against a bar of 2% and 22% for predicting no change", "least_change_taken_as_resolved": "4%"}, "mean coordination number": {"bar": "missed, with an error in a change of 13% (15% among films), against a bar of 10% and 69% for predicting no change", "least_change_taken_as_resolved": "17%"}}}, "density_g_per_cm3": {"mean": 7.332, "standard_error": 0.08, "cells": 6}, "youngs_modulus_gpa": {"mean": 104.415, "standard_error": 5.135, "cells": 6}, "refractive_index": {"mean": 2.102, "standard_error": 0.013, "cells": 4}, "static_dielectric_constant": {"mean": 18.032, "standard_error": 0.761, "cells": 4}, "tauc_gap_ev": {"mean": 4.71, "standard_error": 0.042, "cells": 4}, "mean_coordination": {"mean": 5.726, "standard_error": 0.063, "cells": 6}, "mean_bond_length_angstrom": {"mean": 1.989, "standard_error": 0.006, "cells": 6}, "formation_energy_ev_per_atom": {"mean": -3.088, "standard_error": 0.005, "cells": 6}, "reuss_lower_bound_on_youngs_modulus_gpa": 95.863, "neighbours": {"Mg": {"O": {"number": 4.909, "median_distance_angstrom": 2.028}}, "O": {"Mg": {"number": 0.131, "median_distance_angstrom": 2.028}, "Sc": {"number": 0.259, "median_distance_angstrom": 2.119}, "Ta": {"number": 2.092, "median_distance_angstrom": 1.97}}, "Sc": {"O": {"number": 5.944, "median_distance_angstrom": 2.119}}, "Ta": {"O": {"number": 5.76, "median_distance_angstrom": 1.97}}}, "spectrum": {"note": "Near and below the gap it includes the defect states that so fast a quench leaves.", "photon_energy_ev": [3.7, 4.2, 4.7, 5.2, 5.7, 6.2, 6.7, 7.2, 7.7], "epsilon_2": [0.0, 0.0, 0.025, 0.69, 2.559, 4.402, 5.474, 5.561, 5.262]}, "notes_on_the_results": {"remarks": ["HSE06's highest filled and lowest empty levels at Γ, which may be a defect's, lie 4.70, 4.77, 4.70, 4.70 eV apart in the cells. It puts the six levels on each side of the gap 1.06 eV further apart, on average, than r²SCAN does.", "Tauc's line is fitted to the cells' mean r²SCAN spectrum of independent electrons, raised by that much, where α is 30,000 to 200,000 cm⁻¹. α first reaches 10,000 cm⁻¹ at 4.90 eV and 100,000 cm⁻¹ at 5.35 eV.", "The cells' own indices are 2.129, 2.095, 2.068, 2.116, and those cells' mean density is 7.330 g/cm³."]}, "run_times": ["melt and quench on the learned potential PET-MAD-S 1.6 (with VASP's single points, to correct its pressure), 6 runs (97 to 99 atoms): 4,675 to 6,058 s each on 4 vCPUs (Intel Xeon).", "r²SCAN+rVV10 relaxation in VASP, 6 runs (97 to 99 atoms): 393 to 3,714 s each on 16 vCPUs (AMD EPYC, Intel Xeon).", "r²SCAN response to a field in VASP, 4 runs (97 to 99 atoms): 1,212 to 2,740 s each on 16 vCPUs (AMD EPYC, Intel Xeon).", "r²SCAN+rVV10 force constants in VASP, 4 runs (97 to 99 atoms): 459 to 1,140 s each on 16 vCPUs (AMD EPYC).", "r²SCAN+rVV10 elastic constants in VASP, 6 runs (97 to 99 atoms): 741 to 1,025 s each on 16 vCPUs (AMD EPYC).", "HSE06 levels in VASP, 4 runs (97 to 99 atoms): 146 to 373 s each on 16 vCPUs (AMD EPYC, Intel Xeon).", "r²SCAN optical spectrum in VASP, 4 runs (97 to 99 atoms): 588 to 703 s each on 16 vCPUs (AMD EPYC, Intel Xeon).", "r²SCAN response to a field in VASP (again, by damped steps, as the Born charges had missed their sum rule) (97 atoms): 2,419 s on 16 vCPUs (AMD EPYC)."]}